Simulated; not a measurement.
{"formula": "Mg3CrBr8", "space_group": "C2/m", "property": "Bader charges", "method": {"name": "r²SCAN+U+rVV10 (U = 1 eV on Cr), with Bader's analysis of the density", "program": "our DFT code", "known_error": "In our tests on over 100 crystals, our DFT code's and VASP's mean charges of an element differed by 0.01 e in the median, and by about 0.3 e at most, in perchlorates, where our DFT code's match a calculation with all the electrons."}, "notes": ["Sites are numbered by element in the order of the structure's list, and are given only where an element's atoms differ by 0.05 e or more.", "A Bader charge is not an oxidation state: in a salt it's usually smaller, and in an alloy it also counts how the atoms share the space.", "Our own script averages the atoms' charges, and gives any maximum of the density on a bond between two like atoms of a non-metal or metalloid to those atoms.", "The remaining notes are on the crystal's structure and ground state.", "In our tests on five chlorides and bromides, the gap in r²SCAN with a U was up to 1.5 eV too narrow.", "r²SCAN+U+rVV10 can choose the wrong magnetic order, or give one to a crystal that really has none."], "caution": "The crystal's structure or ground state is in some doubt; see the notes after the results.", "values": {"mean_charges_e": {"Mg": 1.71, "Cr": 1.29, "Br": -0.8}, "charges_of_unlike_sites_e": {"Br1": -0.86, "Br2": -0.76, "Br3": -0.8}, "mean_basin_volumes_Å3": {"Mg": 5.9, "Cr": 12.2, "Br": 35.9}}, "structure": {"cell": {"a": 13.134, "b": 7.727, "c": 7.71, "beta": 125.71}, "sites": [["Mg", "2a", 0, 0, 0], ["Mg", "4e", 0.25, 0.25, 0], ["Cr", "2b", 0, 0.5, 0], ["Br", "4i", 0.2499, 0, 0.2395], ["Br", "4i", 0.2606, 0, 0.7653], ["Br", "8j", 0.0028, 0.2445, 0.7582]], "relaxed_in": "r²SCAN+U+rVV10 (U = 1 eV on Cr)", "starting_structure": "a calculated one from the Alexandria database"}, "ground_state": {"method": "r²SCAN+U+rVV10", "program": "our DFT code", "energy_above_hull_meV_per_atom": 10, "magnetic_order": "antiferromagnetic", "kind_of_order_is_decided_in_this_method": false}, "notes_on_the_results": {"notes": ["The remaining notes are on the crystal's structure and ground state.", "The magnetic order is undecided, since the lowest states are too close to rank with confidence.", "The gap depends on the order: in r²SCAN+U+rVV10 and on the same k-points, another state, with a net moment of 4.0 μB per formula unit, has a gap that is 0.42 eV narrower."]}, "run_times": {"this_property": ["Our DFT code, r²SCAN+U+rVV10 single point with Bader charges (24 atoms, 64 k-points, spin-polarised): 32 s on 16 vCPUs (AMD EPYC)."]}}